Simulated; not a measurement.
{"formula": "SrMg9Zn2", "space_group": "I4_1/amd", "property": "plasma frequency and Fermi velocity", "method": {"name": "r²SCAN", "program": "The DFT code and BoltzTraP2 26.3.1", "known_error": "In our tests on 28 metals, its plasma frequencies missed the measured ones by 13% in the median and were mostly too high, most of all in the magnets Fe and FeSn, at 1.7 and 2.6 times the measured."}, "notes": ["BoltzTraP2 interpolated the bands from 714 irreducible k-points. The sums over the Fermi surface are at 300 K, without spin–orbit coupling. The plasma frequency is Drude's, unscreened. All electrons are taken to have one mean free path λ, which isn't calculated. Correlations that make electrons heavier are left out."], "structure": {"origin_choice": 2, "cell": {"a": 12.021, "c": 7.65}, "sites": [["Sr", "4a", 0, 0.75, 0.125], ["Mg", "4b", 0, 0.25, 0.375], ["Mg", "32i", 0.1234, 0.0505, 0.1891], ["Zn", "8d", 0, 0, 0.5]], "relaxed_in": "r²SCAN", "starting_structure": "a calculated one from the Alexandria database"}, "values": {"plasma_frequency_eV": 3.26, "rms_fermi_velocity_1e5_m_per_s": 5.12, "resistivity_times_mean_free_path_1e-16_ohm_m2": 26.3, "lowest_plasma_frequency_eV": 2.98, "highest_plasma_frequency_eV": 3.39, "resistivity_times_mean_free_path_along_best_axis_1e-16_ohm_m2": 25.5, "resistivity_times_mean_free_path_along_worst_axis_1e-16_ohm_m2": 28.2}, "ground_state": {"method": "r²SCAN", "program": "dft", "energy_above_hull_meV_per_atom": 0, "magnetic_order": "none"}, "notes_on_the_results": {"notes": ["The plasma frequency is 3.39 eV in the ab plane and 2.98 along c, with a root mean square of 3.26. On their own k-mesh, these sums have 0.36 states per eV and atom at the Fermi level.", "The resistivity times λ is 25.5 × 10⁻¹⁶ Ω m² in the ab plane and 28.2 along c, with a harmonic mean of 26.3."]}, "run_times": {"this_property": ["r²SCAN single point with band energies, 9 runs (24 atoms, 96 k-points): from 12 s (bands at 26 k-points) to 5.8 min (bands at 714 k-points) on 16 vCPUs, summing to 10 min.", "BoltzTraP2, band interpolation and Boltzmann transport, 5 runs (24 atoms, 9 bands): from 3 s (26 irreducible k-points) to 11 s (714 irreducible k-points) on 4 vCPUs (AMD EPYC), summing to 27 s.", "Together these used 2.8 vCPU-hours."]}}